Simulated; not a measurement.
{"formula": "Cu4In3AlSe8", "space_group": "P1", "property": "orbital make-up of the electronic states", "method": {"name": "r²SCAN, with Löwdin's projections of the states", "program": "our DFT code", "known_error": "In our tests on 61 crystals, our DFT code and VASP agreed within 0.05 eV on a centre and 1 point on a share nine times in ten, but another choice of orbitals often changes a share by 10 to 60% of itself, and typically moves a centre by 0.1 eV, or by 0.3 for an early metal's d and 0.7 for a metal's p."}, "notes": ["Our DFT code projects the states on free atoms' orbitals, made orthogonal by Löwdin's method, and our own script averages over energy, so counts and shares are approximate.", "A shell's centre is the mean energy of the middle 80% of its filled states, over all its element's atoms, and its marks are the means around their 10% and 90% points. Its count includes its share of the bonds, so a formally empty shell has one too.", "The shares of the highest filled and the lowest empty state are means over any states that are degenerate with them. Those within 0.3 eV can differ, since a flatter band nearby can outweigh that state.", "These states are calculated without spin–orbit coupling, which would split In 5p and Se 4p.", "The remaining notes are on the crystal's structure and ground state.", "r²SCAN puts Cu's and Ag's filled d levels too high, so such a compound's gap is typically 0.6 to 1.1 eV too narrow, and can close."], "caution": "Some of these results are doubtful; see the notes after them.", "values": {"filled_shells": {"Cu 3d": {"electrons_per_atom": 9.8, "centre_eV": -1.73, "lower_mark_eV": -3.5, "upper_mark_eV": -0.7}, "In 5s": {"electrons_per_atom": 1.1, "centre_eV": -6.62, "lower_mark_eV": -12.4, "upper_mark_eV": -2.9}, "In 5p": {"electrons_per_atom": 1.5, "centre_eV": null, "lower_mark_eV": null, "upper_mark_eV": -1.7}, "Al 3p": {"electrons_per_atom": 1.6, "centre_eV": null, "lower_mark_eV": null, "upper_mark_eV": -2.1}, "Se 4p": {"electrons_per_atom": 4.7, "centre_eV": -3.73, "lower_mark_eV": -6.0, "upper_mark_eV": -1.0}}, "shares_within_0.3_eV_of_the_valence_band_top_percent": {"Cu 3d": 48, "Se 4p": 47, "In 5p": 1, "the rest": 3}, "shares_within_0.3_eV_of_the_conduction_band_bottom_percent": {"In 5s": 26, "Se 4p": 24, "Cu 3d": 5, "the rest": 45}, "shares_of_the_highest_filled_state_percent": {"Se 4p": 51, "Cu 3d": 46, "the rest": 2}, "shares_of_the_lowest_empty_state_percent": {"In 5s": 28, "Se 4p": 15, "Cu 3d": 1, "the rest": 55}}, "structure": {"cell": {"a": 5.749, "b": 7.049, "c": 10.761, "alpha": 90.12, "beta": 74.51, "gamma": 65.94}, "sites": [["Cu", "1a", 0, 0, 0], ["Cu", "1a", 0.1216, 0.1317, 0.6359], ["Cu", "1a", 0.4911, 0.5154, 0.5113], ["Cu", "1a", 0.6203, 0.6337, 0.1257], ["In", "1a", 0.2436, 0.2579, 0.2559], ["In", "1a", 0.3764, 0.3822, 0.8757], ["In", "1a", 0.8658, 0.8826, 0.3855], ["Al", "1a", 0.7485, 0.7571, 0.7556], ["Se", "1a", 0.0646, 0.8212, 0.5824], ["Se", "1a", 0.192, 0.929, 0.1792], ["Se", "1a", 0.3131, 0.0494, 0.815], ["Se", "1a", 0.4141, 0.2142, 0.461], ["Se", "1a", 0.5906, 0.3169, 0.0656], ["Se", "1a", 0.7085, 0.4501, 0.6821], ["Se", "1a", 0.7719, 0.5723, 0.317], ["Se", "1a", 0.912, 0.7076, 0.9435]], "relaxed_in": "r²SCAN", "starting_structure": "a calculated one from the Materials Project"}, "ground_state": {"method": "r²SCAN", "program": "our DFT code", "energy_above_hull_meV_per_atom": 3, "magnetic_order": "none"}, "notes_on_the_results": {"notes": ["Part of In 5p lies far down, among the s bands, which pull its lower mark down to −13.8 eV, and can pull its centre too, which comes out at −5.98 eV, so neither is given as a value.", "Part of Al 3p lies far down, among the s bands, which pull its lower mark down to −13.9 eV, and can pull its centre too, which comes out at −6.78 eV, so neither is given as a value.", "Energies are from the valence-band top, and states are counted down to −12 eV, or −17 for In 5s, In 5p, Al 3p and Se 4p. A shell may have gaps between its marks, so its centre is a mean and needn't be a level. Weight in a distant band can pull a mark far out, and the centre too.", "At the conduction-band bottom the band is so light that few k-points lie near it, so the shares within 0.3 eV of it may be off by 10 points.", "The rest of the states lies in shells that aren't named, such as most elements' outer s, or in no orbital, as between the atoms. At the conduction-band bottom it is so large that the named shells are a poor description. Most metals' empty p shells aren't projected on, so their neighbours' counts and shares take in part of that weight."]}, "run_times": {"this_property": ["Our DFT code, r²SCAN single point with density of states (16 atoms, 90 k-points, 594-point k-mesh for the density of states): 2.7 min on 16 vCPUs (AMD EPYC)."]}}